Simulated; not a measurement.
{"formula": "Ta3Sb(PO4)6", "space_group": "R3", "property": "Seebeck coefficient against doping and temperature", "of": {"carriers": "electrons"}, "method": {"name": "Boltzmann equation at a constant relaxation time, on r²SCAN's bands with spin–orbit coupling", "program": "The DFT code and BoltzTraP2 26.3.1", "known_error": "In our only tests with gaps over 1 eV in r²SCAN, on three oxides and TiCoSb, whose gaps reach 2.2 eV, it fell short of all 14 measured coefficients, typically by a third."}, "notes": ["BoltzTraP2 interpolated the bands from 21 k-points that symmetry leaves distinct, and misses further points near the edges by about 3 meV.", "Each mass is that of one parabolic band with as many electrons and the same conductivity or Seebeck coefficient.", "The values without an axis are for grains of all orientations side by side.", "While one sign of carrier conducts, the coefficient depends on how the relaxation time changes with energy, and not on its length. The second set of values has scattering in proportion to the density of states, which in doped crystals missed measurements by more, nearly always falling short, and sometimes had the wrong sign.", "The highest power factor is sought among the dopings of 10¹⁷ to 10²¹ per cm³ that give the coefficient the carriers' own sign, and leave the Fermi level within 0.5 eV of the gap.", "Doping only moves the Fermi level in the static crystal's bands, which is crude at 10²¹ per cm³. Phonon drag and polarons are left out, and whether the crystal can be so doped or so heated isn't calculated.", "The remaining notes are on the crystal's structure and ground state.", "The gap in r²SCAN is typically 20 to 30% too narrow, by our tests."], "caution": "Some of these results are doubtful; see the notes after them.", "values": {"net_doping_per_cm3": [1e+18, 1e+19, 1e+20, 1e+21], "seebeck_coefficient_microvolt_per_K": {"300 K": [-717, -518, -320, -122], "600 K": [-756, -557, -358, -155], "900 K": [-776, -577, -378, -175]}, "seebeck_coefficient_with_scattering_by_density_of_states_microvolt_per_K": {"300 K": [-683, -484, -287, -99], "600 K": [-742, -544, -345, -146], "900 K": [-769, -571, -372, -171]}, "seebeck_coefficient_by_axis_microvolt_per_K": {"a": {"300 K": [-711, -512, -314, -114], "600 K": [-750, -551, -352, -148], "900 K": [-770, -572, -372, -169]}, "c": {"300 K": [-768, -569, -371, -169], "600 K": [-791, -593, -394, -189], "900 K": [-804, -606, -407, -203]}}, "conductivity_over_relaxation_time_1e18_per_ohm_m_s": {"300 K": [0.0033, 0.033, 0.33, 2.7], "600 K": [0.002, 0.02, 0.19, 1.7], "900 K": [0.0013, 0.013, 0.13, 1.1]}, "conductivity_over_relaxation_time_by_axis_1e18_per_ohm_m_s": {"a": {"300 K": [0.0045, 0.045, 0.44, 3.5], "600 K": [0.0025, 0.025, 0.25, 2.1], "900 K": [0.0016, 0.016, 0.16, 1.4]}, "c": {"300 K": [0.001, 0.011, 0.11, 1.1], "600 K": [0.00087, 0.0087, 0.087, 0.82], "900 K": [0.00067, 0.0067, 0.067, 0.62]}}, "fermi_level_above_the_conduction_band_bottom_eV": {"300 K": [-0.17, -0.11, -0.05, 0.03], "600 K": [-0.38, -0.26, -0.14, -0.01], "900 K": [-0.61, -0.43, -0.25, -0.06]}, "conductivity_mass_in_electron_masses": {"300 K": [8.4, 8.4, 8.6, 10], "600 K": [14, 14, 15, 17], "900 K": [22, 22, 22, 25]}, "seebeck_mass_in_electron_masses": {"300 K": [5.6, 5.6, 5.5, 4.6], "600 K": [3.8, 3.8, 3.8, 3.2], "900 K": [3.0, 3.0, 2.9, 2.6]}, "highest_power_factor_over_relaxation_time_1e10_W_per_m_K2_s": {"300 K": 5.0, "600 K": 4.3, "900 K": 3.6}, "doping_at_that_power_factor_per_cm3": {"300 K": 5e+20, "600 K": 6e+20, "900 K": 7e+20}, "seebeck_coefficient_at_that_power_factor_microvolt_per_K": {"300 K": -188, "600 K": -200, "900 K": -203}, "gap_of_these_bands_eV": 2.63}, "structure": {"cell": {"a": 8.726, "c": 22.379}, "sites": [["Ta", "3a", 0, 0, 0], ["Ta", "3a", 0, 0, 0.2175], ["Ta", "3a", 0, 0, 0.4986], ["Sb", "3a", 0, 0, 0.7191], ["P", "9b", 0.0006, 0.7153, 0.6074], ["P", "9b", 0.0235, 0.2802, 0.1077], ["O", "9b", 0.0204, 0.8249, 0.5507], ["O", "9b", 0.0458, 0.1951, 0.1646], ["O", "9b", 0.0753, 0.2074, 0.0529], ["O", "9b", 0.075, 0.494, 0.4365], ["O", "9b", 0.1501, 0.6848, 0.9294], ["O", "9b", 0.164, 0.4785, 0.1138], ["O", "9b", 0.1738, 0.7316, 0.3259], ["O", "9b", 0.1825, 0.729, 0.619]], "relaxed_in": "r²SCAN", "starting_structure": "a calculated one from the Materials Project"}, "ground_state": {"method": "r²SCAN", "program": "dft", "energy_above_hull_meV_per_atom": 0, "magnetic_order": "none"}, "notes_on_the_results": {"notes": ["The electrons are so heavy that they may hop rather than move in bands, which the calculation assumes.", "The bands have a gap of 2.63 eV, against a gap of 2.71 eV without spin–orbit coupling.", "Within 0.3 eV of their bottom, the conduction bands have minima at the zone-boundary point k = (0, 0, 1.5) (one valley), at Γ (one valley, 0.02 eV higher), at the zone-boundary point k = (0.5, 0, 0.5) (one valley, in one spin–orbit branch, 0.22 eV higher) and at the zone-boundary point k = (0, 0, 1.5) (one valley, in one spin–orbit branch, 0.27 eV higher). Here k is in the reciprocal axes of the conventional cell. Valleys with a barrier of under 15 meV between them count as one. Where the coupling parts the spins, a valley that is named for a point may lie beside it."]}, "run_times": {"this_property": ["r²SCAN+SOC single point with band energies, 2 runs (34 atoms, 25 k-points): 79 s (bands at 18 k-points) and 91 s (bands at 31 k-points) on 16 vCPUs (Intel Xeon).", "BoltzTraP2, band interpolation and Boltzmann transport (34 atoms, 20 bands, 21 irreducible k-points): 3 s on 4 vCPUs (AMD EPYC).", "BoltzTraP2, band interpolation and search for valleys (34 atoms, 20 bands, 21 irreducible k-points): 2 s on 4 vCPUs (AMD EPYC).", "Together these used 46 vCPU-minutes."]}}